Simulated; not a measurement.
{"formula": "VCoNi2", "space_group": "P4/mmm", "property": "electric field gradients and quadrupole couplings", "method": {"name": "r²SCAN", "program": "our DFT code", "known_error": "In our tests on 74 crystals, none a known magnet or with a U, 83 quadrupole couplings lay typically 10% from the measured ones, but small ones can be far off, and in four salts with nearly degenerate d orbitals Fe's Mössbauer splittings were mostly 1.6 to 3 times too large."}, "notes": ["The gradients are for atoms at rest. Vzz is the tensor's principal value of largest size. A coupling is the size of eQVzz/h, for the isotope's tabulated quadrupole moment Q (Stone, IAEA, INDC(NDS)-0833, 2021).", "The gradient at Ni is less sure than the known error says. In our repeats of gradients over 0.3 × 10²¹ V/m² that passed our other checks, our DFT code's and VASP's sizes differed by over a quarter at 17 of 48 sites of Ni and 12 of 44 of Ir, against 4% of all others.", "The gradients are those of the magnetic state, whose order, uneven filling of the orbitals or slight distortion can give a site a gradient or an asymmetry that the structure's symmetry forbids. Where it makes a site's atoms differ, the largest is given. An NQR line leaves out the hyperfine field of that order, which would split it.", "The remaining notes are on the crystal's structure and ground state.", "r²SCAN puts the magnetic metals Cr, Fe and Co too low in energy beside many of their compounds, so one that has been made can seem unstable, most of all where that element is among its competing phases.", "r²SCAN can give a metal moments that are too large, or that the real one lacks, and can choose the wrong order."], "caution": "Some of these results are doubtful; see the notes after them.", "values": {"sites": {"V": {"Vzz_1e21_V_per_m2": 0.16, "asymmetry": 0.0, "Vzz_axis": "along c", "isotope": "51V", "quadrupole_coupling_size_MHz": 0.199, "highest_NQR_line_MHz": 0.043}, "Co": {"Vzz_1e21_V_per_m2": -1.5, "asymmetry": 0.0, "isotope": "59Co", "quadrupole_coupling_size_MHz": 15.2, "highest_NQR_line_MHz": 3.26}, "Ni": {"Vzz_1e21_V_per_m2": -2.57, "asymmetry": 0.4, "isotope": "61Ni", "quadrupole_coupling_size_MHz": 10.1, "highest_NQR_line_MHz": 5.17}}}, "structure": {"cell": {"a": 3.478, "c": 3.596}, "sites": [["V", "1a", 0, 0, 0], ["Co", "1c", 0.5, 0.5, 0], ["Ni", "2e", 0, 0.5, 0.5]], "relaxed_in": "r²SCAN", "starting_structure": "a calculated one from the Alexandria database"}, "ground_state": {"method": "r²SCAN", "program": "our DFT code", "energy_above_hull_meV_per_atom": 49, "magnetic_order": "ferrimagnetic", "kind_of_order_is_decided_in_this_method": false}, "notes_on_the_results": {"notes": ["By Löwdin's projections, V's d orbitals hold 3.96 electrons, and dxy + dx²−y² − (dxz + dyz)/2 − dz² is +0.03, with z along the axis of Vzz. These counts move charge from anions to cations, so they compare only between sites with like neighbours, and to about 0.03 electron. A positive imbalance makes Vzz more positive, but uneven p orbitals, which aren't counted, often outweigh it.", "At Co and Ni, a coarser mesh of k-points may change the gradient by up to a quarter, or by 0.04 × 10²¹ V/m² where it is small.", "The remaining notes are on the crystal's structure and ground state.", "Another structure of this formula, one built by analogy with a form of TaCoNi₂, in space group Amm2, lies 25 meV per atom below the crystal."]}, "run_times": {"this_property": ["Our DFT code, r²SCAN single point with electric field gradients, 2 runs (4 atoms, spin-polarised): 70 s (8,670 k-points) and 3.0 min (22,218 k-points) on 16 vCPUs (Intel Xeon).", "Our DFT code, r²SCAN single point (4 atoms, 4,704 k-points, spin-polarised): 2.9 min on 4 vCPUs (Intel Xeon).", "Together these used 79 vCPU-minutes."]}}